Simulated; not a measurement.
{"formula": "RbK2Mn2F7", "space_group": "I4/mmm", "property": "band gap and magnetic moments under pressure", "method": {"name": "r²SCAN+U (U = 1.7 eV on Mn), from cells of slightly less and more volume with the shape and atoms relaxed, at 0 K", "program": "dft", "known_error": "In our tests of r²SCAN on nine mostly stiff crystals without moments, the gap's dE/d ln V was on average 1.0 eV from the measured one and its dE/dP 7 meV per GPa, though a soft crystal's error per GPa can be many times that, and those tests say nothing of a magnet's slopes."}, "notes": ["The remaining notes are on the crystal's structure and ground state.", "In our tests on five chlorides and bromides, the gap in r²SCAN with a U was up to 1.5 eV too narrow. We have tested no fluoride, whose gap may be several eV too narrow.", "r²SCAN+U can choose the wrong magnetic order, or give one to a crystal that really has none."], "caution": "Some of these results are doubtful; see the notes after them.", "values": {"gap_slope_with_pressure_meV_per_GPa": 15.3, "gap_slope_with_log_volume_eV": -0.84, "least_direct_gap_slope_with_log_volume_eV": -0.87, "log_moment_slope_with_log_volume": 0.06, "hydrostatic_bulk_modulus_GPa": 55.3}, "structure": {"cell": {"a": 4.213, "c": 21.635}, "sites": [["Rb", "2a", 0, 0, 0], ["K", "4e", 0, 0, 0.1855], ["Mn", "4e", 0, 0, 0.4008], ["F", "2b", 0, 0, 0.5], ["F", "4e", 0, 0, 0.3044], ["F", "8g", 0, 0.5, 0.0986]], "relaxed_in": "r²SCAN+U (U = 1.7 eV on Mn)", "starting_structure": "a calculated one from the Materials Project"}, "ground_state": {"method": "r²SCAN+U", "program": "dft", "energy_above_hull_meV_per_atom": 0, "band_gap_eV": 4.11, "magnetic_order": "antiferromagnetic"}, "notes_on_the_results": {"notes": ["With 2% less and more volume (steps of 0.02 in ln V), and the shape and atoms relaxed, in the same magnetic order, the pressure changes by +1.16 and −1.05 GPa, which is a bulk modulus of 55.3 GPa. Each 1% of volume changes a by 0.33% and c by 0.34%.", "The r²SCAN+U gap changes by +17 meV when squeezed and by −17 meV when stretched, so dE/d ln V is −0.84 eV and dE/dP is 15.3 meV per GPa.", "The least direct gap changes by +18 meV when squeezed and by −17 meV when stretched, so its dE/d ln V is −0.87 eV and its dE/dP is 15.8 meV per GPa.", "The integral of the spin density's size, which is 0.81 μB per atom, changes by −0.11% when squeezed and by +0.11% when stretched, so d ln m/d ln V is 0.06.", "A slope of under 1 eV in the volume is within the method's error, so even its sign is unsure."]}, "run_times": {"this_property": ["r²SCAN+U relaxation in a fixed cell, 6 runs (24 atoms, 100 k-points, spin-polarised): from 21 s (1 step) to 38 s (5 steps) on 16 vCPUs (AMD EPYC), summing to 3.0 min.", "r²SCAN+U single point with band energies, 3 runs (24 atoms, 100 k-points, spin-polarised): from 21 s (bands at 33 k-points) to 27 s (bands at 53 k-points) on 16 vCPUs (AMD EPYC), summing to 74 s.", "Together these used 68 vCPU-minutes."]}}